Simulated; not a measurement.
{"formula": "Fe2Ni3Rh", "space_group": "Cmmm", "property": "optical response and colour of a metal", "method": {"name": "r²SCAN", "program": "dft", "known_error": "In our tests on 21 metals, its reflectance near 633 nm missed the measured one by 4 percentage points in the median, but by 19 to 28 in copper, TiN and AuAl₂, and in an earlier test by 38 in VN."}, "notes": ["The spectrum is that of independent particles, without local fields or spin–orbit coupling. The free electrons' damping isn't calculated, but taken as 0.1 eV. The transitions between bands are smeared by 0.1 eV, and their lifetimes, which would smooth peaks and dips, are left out.", "A reflectance is a flat surface's at normal incidence, and the colour is that of its mirror reflection in daylight. They and ε are means over polarisations. The film is free-standing and has that mean ε, and the sunlight is AM1.5G. The sphere is far smaller than the wavelength, and a value for a range is a mean over photon energy.", "These are the figures of the magnetic order that is given, and can change much with that order. The plasma energy and colour can be far off if the moments are false.", "The lowest plasmon is taken as the first energy at which ε₁ rises through zero with an ε₂ under 2, or under 5 if that zero is sharp.", "The remaining notes are on the crystal's structure and ground state.", "r²SCAN puts the magnetic metals Cr, Fe and Co too low in energy beside many of their compounds, so one that has been made can seem unstable, most of all where that element is among its competing phases.", "r²SCAN can give a metal moments that are too large, or that the real one lacks, and can choose the wrong order."], "caution": "The crystal's structure or ground state is in some doubt; see the notes after the results.", "values": {"unscreened_plasma_energy_of_free_electrons_eV": 5.47, "least_unscreened_plasma_energy_over_polarisations_eV": 5.11, "polarisation_of_plasmon_and_onset": "along a", "lowest_plasmon_eV": null, "interband_onset_eV": null, "reflectance_percent": {"450 nm": 64, "550 nm": 65, "633 nm": 65, "650 nm": 65}, "permittivity_at_633_nm": {"ε1": -5.3, "ε2": 34}, "interband_ε2": {"0.5 eV": 44, "0.75 eV": 37, "1 eV": 33, "1.25 eV": 34, "1.5 eV": 37, "2 eV": 33, "3 eV": 17, "5 eV": 5.4}, "plasmonic_quality_−ε1/ε2_at_633_nm": 0.16, "colour_CIELAB": {"L*": 85, "a*": -1, "b*": 1, "C*": 1}, "sunlight_absorbed_by_an_opaque_piece_percent": 34, "daylight_through_a_10_nm_film_percent": 13, "width_of_hyperbolic_range_eV": 0.0, "absorption_of_a_small_sphere_in_water_um2_per_um3": {"400 to 700 nm": 10, "700 to 1350 nm": 3.9}, "mean_interband_ε2_from_800_to_2500_nm": 36}, "structure": {"cell": {"a": 3.609, "b": 10.78, "c": 3.601}, "sites": [["Fe", "4i", 0, 0.3343, 0], ["Ni", "2c", 0.5, 0, 0.5], ["Ni", "4j", 0, 0.1687, 0.5], ["Rh", "2a", 0, 0, 0]], "relaxed_in": "r²SCAN", "starting_structure": "a calculated one from the Alexandria database"}, "ground_state": {"method": "r²SCAN", "program": "dft", "energy_above_hull_meV_per_atom": 48, "magnetic_order": "ferromagnetic"}, "notes_on_the_results": {"notes": ["The free electrons' plasma energy is 5.47 eV (5.9 along a, 5.3 along b and 5.1 along c). The plasmon is given for light polarised along a, where the crystal conducts best. That polarisation's ε₁ first rises through zero at 10.27 eV, but with an ε₂ of 2.3 that is too damped to count as a plasmon. With such a loss a zero counts only if its width is under a fifth of its energy, and this one's width is more than that energy. That polarisation has no plasmon up to 24 eV.", "For light polarised along a, the ε₂ of the transitions between bands is already over 1 at 0.3 eV, the lowest energy that is looked at, so no onset is given.", "At 633 nm, depending on the polarisation, it reflects 66% along a, 63% along b and 64% along c, a contrast of 3 points.", "The absorption of a small sphere of it in water has no strong, clear peak between 0.5 and 5 eV, but rises to 98 μm² per μm³ by 5 eV. The sphere's plasmon needs ε₁ near −3.5 and a small ε₂.", "From 1.09 eV to 1.82 eV, ε₁ is negative for one polarisation and positive for another. But to count as hyperbolic it has to be larger in size than ε₂ in both, and no such range is 0.05 eV wide. Within that stretch it comes nearest at 1.22 eV, where ε is −5.3 + 33i along a, 4.5 + 38i along b and 5.1 + 32i along c.", "The remaining notes are on the crystal's structure and ground state.", "The ground state leaves out spin–orbit coupling, which is strong on Rh, and can change or remove the moments, and with them the order and any gap."]}, "run_times": {"this_property": ["r²SCAN single point with independent-particle optics (6 atoms, 1,344 k-points, 672-point k-mesh for the optics, 112 bands, k·p interpolation between the k-points, spin-polarised): 4.3 min on 4 vCPUs (AMD EPYC)."]}}